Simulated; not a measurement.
{"formula": "CsBa2Br5", "space_group": "P2_1/c", "property": "band gap under pressure", "method": {"name": "r²SCAN+rVV10, from cells of slightly less and more volume with the shape and atoms relaxed, at 0 K", "program": "dft", "known_error": "In our tests of r²SCAN on nine mostly stiff crystals without moments, the gap's dE/d ln V was on average 1.0 eV from the measured one and its dE/dP 7 meV per GPa, though a soft crystal's error per GPa can be many times that."}, "notes": ["The remaining notes are on the crystal's structure and ground state.", "The gap of a halide in r²SCAN+rVV10 is typically 25 to 35% too narrow, by our tests."], "values": {"gap_slope_with_pressure_meV_per_GPa": -83.9, "gap_slope_with_log_volume_eV": 1.64, "least_direct_gap_slope_with_log_volume_eV": 1.64, "hydrostatic_bulk_modulus_GPa": 19.5}, "structure": {"cell": {"a": 9.981, "b": 8.63, "c": 13.648, "beta": 90.19}, "sites": [["Cs", "4e", 0.0096, 0.0613, 0.3336], ["Ba", "4e", 0.2502, 0.573, 0.4906], ["Ba", "4e", 0.4981, 0.0352, 0.324], ["Br", "4e", 0.0415, 0.1812, 0.077], ["Br", "4e", 0.2728, 0.6887, 0.7217], ["Br", "4e", 0.2822, 0.5436, 0.9987], ["Br", "4e", 0.2847, 0.1611, 0.8089], ["Br", "4e", 0.4589, 0.1674, 0.0946]], "relaxed_in": "r²SCAN+rVV10", "starting_structure": "a measured one from the Crystallography Open Database"}, "ground_state": {"method": "r²SCAN+rVV10", "program": "dft", "energy_above_hull_meV_per_atom": 0, "band_gap_eV": 4.96, "magnetic_order": "none"}, "notes_on_the_results": {"notes": ["With 2% less and more volume (steps of 0.02 in ln V), and the shape and atoms relaxed, the pressure changes by +0.41 and −0.37 GPa, which is a bulk modulus of 19.5 GPa. Each 1% of volume changes a by 0.15%, b by 0.31% and c by 0.54%, and the angles too.", "The r²SCAN+rVV10 gap changes by −36 meV when squeezed and by +29 meV when stretched, so dE/d ln V is 1.64 eV and dE/dP is −83.9 meV per GPa.", "The gap stays direct, so the least direct gap has nearly the same slope."]}, "run_times": {"this_property": ["r²SCAN+rVV10 relaxation in a fixed cell, 7 runs (32 atoms, 36 k-points): from 23 s (1 step) to 47 s (4 steps) on 16 vCPUs (AMD EPYC), summing to 4.2 min.", "r²SCAN+rVV10 single point with band energies, 3 runs (32 atoms, bands at 32 k-points): from 31 s (12 k-points) to 34 s (8 k-points) on 16 vCPUs (AMD EPYC), summing to 98 s.", "Together these used 93 vCPU-minutes."]}}